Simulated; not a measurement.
{"formula": "MgZnAl", "space_group": "P-62m", "property": "plasma frequency and Fermi velocity", "method": {"name": "r²SCAN", "program": "The DFT code and BoltzTraP2 26.3.1", "known_error": "In our tests on 28 metals, its plasma frequencies missed the measured ones by 13% in the median and were mostly too high, most of all in the magnets Fe and FeSn, at 1.7 and 2.6 times the measured."}, "notes": ["BoltzTraP2 interpolated the bands from 288 irreducible k-points. The sums over the Fermi surface are at 300 K, without spin–orbit coupling. The plasma frequency is Drude's, unscreened. All electrons are taken to have one mean free path λ, which isn't calculated. Correlations that make electrons heavier are left out."], "caution": "The crystal's structure or ground state is in some doubt; see the notes after the results.", "values": {"plasma_frequency_eV": 6.76, "rms_fermi_velocity_1e5_m_per_s": 9.9, "resistivity_times_mean_free_path_1e-16_ohm_m2": 11.2, "lowest_plasma_frequency_eV": 6.59, "highest_plasma_frequency_eV": 7.09, "resistivity_times_mean_free_path_along_best_axis_1e-16_ohm_m2": 10.9, "resistivity_times_mean_free_path_along_worst_axis_1e-16_ohm_m2": 11.4}, "structure": {"cell": {"a": 6.776, "c": 3.966}, "sites": [["Mg", "3f", 0.4106, 0, 0], ["Zn", "1a", 0, 0, 0], ["Zn", "2d", "1/3", "2/3", 0.5], ["Al", "3g", 0.7547, 0, 0.5]], "relaxed_in": "r²SCAN", "starting_structure": "a calculated one from the Alexandria database"}, "ground_state": {"method": "r²SCAN", "program": "dft", "energy_above_hull_meV_per_atom": 19, "magnetic_order": "none"}, "notes_on_the_results": {"notes": ["The plasma frequency is 6.59 eV in the ab plane and 7.09 along c, with a root mean square of 6.76. On their own k-mesh, these sums have 0.31 states per eV and atom at the Fermi level.", "The resistivity times λ is 11.4 × 10⁻¹⁶ Ω m² in the ab plane and 10.9 along c, with a harmonic mean of 11.2.", "The remaining notes are on the crystal's structure and ground state.", "Another structure of this formula, one built by analogy with a form of CaAuAl, in space group Pnma, lies 15 meV per atom below the crystal."]}, "run_times": {"this_property": ["r²SCAN single point with band energies, 2 runs (9 atoms, 360 k-points): 13 s (bands at 56 k-points) and 18 s (bands at 126 k-points) on 4 vCPUs (AMD EPYC).", "r²SCAN single point with band energies, 3 runs (9 atoms, 360 k-points): from 9 s (bands at 288 k-points) to 14 s (bands at 320 k-points) on 16 vCPUs (AMD EPYC), summing to 35 s.", "BoltzTraP2, band interpolation and Boltzmann transport, 3 runs (9 atoms): from 12 s (7 bands, 56 irreducible k-points) to 15 s (8 bands, 288 irreducible k-points) on 4 vCPUs (AMD EPYC), summing to 41 s.", "Together these used 14 vCPU-minutes."]}}